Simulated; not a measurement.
{"formula": "Am2Zr2O7", "space_group": "Fd-3m", "property": "magnetic ground state among collinear orders", "method": {"name": "r²SCAN", "program": "dft", "known_error": "On compounds of Ce, Yb and the actinides in our tests, it told rightly whether a magnet has a net moment or is an antiferromagnet in 29 of 41, and gave moments to 30 of 43 that have no magnetic order."}, "notes": ["The moments are spins alone, and a site's is that within a sphere whose radius is about 0.4 of its atom's shortest bond.", "A label such as O1 counts that element's sites, in the structure's order.", "The values with spin–orbit coupling rest on a further run, with no atom moved and the spins started along c. All the others leave it out.", "Nearly all the compounds of Am from which the hull is built are copies of like elements' compounds, so a missing competing phase is likelier than usual.", "A partly filled 5f shell has several states in r²SCAN, and a calculation can end in one that is up to 0.1 eV per atom above the lowest, with another gap and another ranking of the magnetic orders. In our tests against measurement, r²SCAN bound trivalent americium too weakly, by about 0.8 eV for each Am atom, and tetravalent by 0.4. So it can make americium divalent where it really isn't.", "The moments on americium are the spins alone, without the orbital moment. In trivalent americium, the usual kind, the orbital moment cancels the spin, so americium may really have no moment.", "r²SCAN puts the filled 5f levels of americium too high and the empty ones too low, so the real gap may be much wider than r²SCAN's, as it was by 1.5 to 2 eV in our tests of three dioxides.", "The ground state's two gaps alone don't show whether spin–orbit coupling has inverted the bands.", "With spin–orbit coupling a gap in r²SCAN is usually too narrow, unless the bands are inverted, so it needn't be nearer the real one than the gap without."], "caution": "Some of these results are doubtful; see the notes after them.", "values": {"magnetic_order": "ferromagnetic", "kind_of_order_is_decided_in_this_method": true, "net_moment_μB_per_formula_unit": 12.0, "magnetisation_T": 0.92, "site_moments_μB": {"Am": 5.42, "O1": -0.07}, "with_spin_orbit": {"sizes_of_spin_moments_μB": {"Am": 5.25}, "net_spin_moment_μB_per_formula_unit": 11.7}, "without_it_on_the_same_k_points": {"sizes_of_spin_moments_μB": {"Am": 5.42}, "net_spin_moment_μB_per_formula_unit": 12.0}, "list_of_orders": [{"order": "parallel spins", "energy_meV_per_magnetic_atom": 0}, {"order": "spins opposed in 1/4 of the Am–Am pairs at 3.77 Å and half at 6.53 Å", "energy_meV_per_magnetic_atom": 4.1}, {"order": "spins opposed in 1/3 of the Am–Am pairs at 3.77 Å and 2/3 at 6.53 Å", "energy_meV_per_magnetic_atom": 5.6}, {"order": "spins opposed in 2/3 of the Am–Am pairs at 3.77 Å and 2/3 at 6.53 Å", "energy_meV_per_magnetic_atom": 9.6}]}, "structure": {"origin_choice": 2, "cell": {"a": 10.66}, "sites": [["Am", "16c", 0, 0, 0], ["Zr", "16d", 0.5, 0.5, 0.5], ["O", "8a", 0.125, 0.125, 0.125], ["O", "48f", 0.4145, 0.125, 0.125]], "relaxed_in": "r²SCAN", "starting_structure": "a guess, made by putting other elements into another crystal's structure, with its cell estimated from like compounds, by learned potentials and a fit to DFT's volumes"}, "ground_state": {"method": "r²SCAN", "program": "dft", "energy_above_hull_meV_per_atom": 0}, "notes_on_the_results": {"notes": ["By their coarse meshes of k-points, the list's energies can be several meV off.", "This is the lowest state found from five collinear starts. The list's distances and energies, per Am, are from rougher runs with fewer k-points, on the structure relaxed from parallel spins. With the full k-points, and relaxed only where that promised a gain, the best other state lies 4.1 meV per Am higher. The list leaves out further states, from +10.1 up."]}}